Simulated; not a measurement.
{"formula": "RbAgLaBr5", "space_group": "C2/c", "property": "relaxed structure and formation energy", "method": {"name": "r²SCAN+rVV10", "program": "dft"}, "notes": ["The hull is built from a list of measured and predicted phases of these elements, in the same method. Most of those were relaxed by a learned potential and then loosely by DFT, which in a few left the potential's cell as it was.", "In our tests the cohesive energies of 22 transition metals missed by 0.4 eV per atom on average, and a compound carries its elements' errors in proportion.", "A label such as Br1 counts that element's sites, in the structure's order.", "The formation energy is relative to bcc Rb, fcc Ag, double hcp La and solid Br₂.", "Our list of phases has no other structure of this formula, so none was compared.", "r²SCAN+rVV10 puts Cu's and Ag's filled d levels too high, so such a compound's gap is typically 1 to 2 eV too narrow, and can close."], "structure": {"cell": {"a": 9.168, "b": 12.812, "c": 10.489, "beta": 108.32}, "sites": [["Rb", "4e", 0, 0.3713, 0.25], ["Ag", "4e", 0, 0.6729, 0.25], ["La", "4a", 0, 0, 0], ["Br", "4e", 0, 0.1037, 0.25], ["Br", "8f", 0.132, 0.1984, 0.6169], ["Br", "8f", 0.1835, 0.4284, 0.9659]], "relaxed_in": "r²SCAN+rVV10", "before_relaxation": {"source": "a calculated one from the Alexandria database", "space_group": "C2/c", "cell": {"a": 9.57, "b": 13.303, "c": 11.046, "beta": 111.93}, "sites": [["Rb", "4e", 0, 0.351, 0.25], ["Ag", "4e", 0, 0.6865, 0.25], ["La", "4a", 0, 0, 0], ["Br", "4e", 0, 0.084, 0.25], ["Br", "8f", 0.1145, 0.2001, 0.6053], ["Br", "8f", 0.1852, 0.4398, 0.9384]]}}, "values": {"formation_energy_eV_per_atom": -1.687, "energy_above_hull_meV_per_atom": 94, "cohesive_energy_eV_per_atom": 3.64, "band_gap_eV": 3.62, "gap_is_direct": true, "least_direct_gap_eV": 3.62, "density_g_per_cm3": 4.16, "volume_Å3_per_atom": 36.55, "magnetic_order": "none", "dimensions_of_bonding": 3, "is_polar": false, "nearest_neighbours_Å": {"Ag–Br": 2.68, "La–Br": 2.91, "Rb–Br": 3.34}, "neighbours": {"Rb": "9 Br (5 at 3.34 to 3.49 and 4 at 3.92 to 4.27 Å) and 1 Ag at 3.86 Å", "Ag": "4 Br (2 at 2.68 and 2 at 2.69 Å) [AgBr₄ tetrahedron, angles 97 to 122°]", "La": "6 Br (2 at 2.91, 2 at 2.94 and 2 at 2.96 Å) [LaBr₆ octahedron, angles 82 to 98°]", "Br1": "2 La at 2.94 Å (126° apart) and 1 Rb at 3.43 Å", "Br2": "1 Ag at 2.68 Å, 1 La at 2.91 Å and 2 Rb at 3.34 and 4.27 Å", "Br3": "1 Ag at 2.69 Å, 1 La at 2.96 Å and 2 Rb at 3.49 and 3.92 Å"}, "lowest_mixture_of_other_formulas": [{"formula": "Rb2LaBr5", "space_group": "Pnma", "share_of_atoms": 0.5, "formation_energy_eV_per_atom": -2.195, "structure_is_from": "the Materials Project"}, {"formula": "AgBr", "space_group": "Fm-3m", "share_of_atoms": 0.25, "formation_energy_eV_per_atom": -0.436, "structure_is_from": "the Materials Project"}, {"formula": "LaBr3", "space_group": "P6_3/m", "share_of_atoms": 0.25, "formation_energy_eV_per_atom": -2.301, "structure_is_from": "the Materials Project"}], "energy_above_that_mixture_meV_per_atom": 94}, "notes_on_the_results": {"notes": ["DFT reaches this structure both by itself and after a learned potential has taken the relaxation's first steps. No distortion of lower symmetry was looked for, except any that an order of spins or orbitals brings, so the crystal may be unstable against one.", "Through its 4 Br, Ag shares corners with 4 La. Through its 6 Br, La shares corners with 4 Ag and 2 La (La–Br–La 126°). That count leaves out Rb.", "No moments survive from a start with parallel spins.", "The band gap is direct, at Γ."], "on_the_method": {"known_error": "On compounds with a large volume per atom in our tests, it missed measured formation enthalpies by 0.06 eV per atom and volumes by 1.7% on average. Its competing phases and elements may have used any of our builds. Put on one zero, their energies agreed within 0.13 meV per atom in nine of ten, but about one magnetic run in fifty ended in another state."}}, "run_times": {"relaxation_and_ground_state": ["The learned potential PET-MAD, first guess at the structure, which DFT may not use (16 atoms): 14 s on 4 vCPUs (AMD EPYC).", "r²SCAN+rVV10 single point, 2 runs (16 atoms, 18 k-points, spin-polarised): 8 to 13 s each on 16 vCPUs (Intel Xeon).", "r²SCAN+rVV10 relaxation, 4 runs (16 atoms): from 11 s (18 k-points, 8 steps) to 16 s (84 k-points, 2 steps) on 16 vCPUs, summing to 53 s.", "r²SCAN+rVV10 single point with band energies (16 atoms, 18 k-points, bands at 52 k-points): 19 s on 16 vCPUs (Intel Xeon).", "r²SCAN+rVV10 single point with band energies (16 atoms, 18 k-points, bands at 5 k-points): 13 s on 4 vCPUs (Intel Xeon).", "Together these used 27 vCPU-minutes."]}}